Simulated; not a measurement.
{"formula": "Hf3Ni2CuAl3", "space_group": "P-62m", "property": "orbital make-up of the electronic states", "method": {"name": "r²SCAN, with Löwdin's projections of the states", "program": "our DFT code", "known_error": "In our tests on 61 crystals, our DFT code and VASP agreed within 0.05 eV on a centre and 1 point on a share nine times in ten, but another choice of orbitals often changes a share by 10 to 60% of itself, and typically moves a centre by 0.1 eV, or by 0.3 for an early metal's d and 0.7 for a metal's p."}, "notes": ["Our DFT code projects the states on free atoms' orbitals, made orthogonal by Löwdin's method, and our own script averages over energy, so counts and shares are approximate.", "A shell's centre is the mean energy of the middle 80% of its filled states, over all its element's atoms, and its marks are the means around their 10% and 90% points. Its count includes its share of the bonds, so a formally empty shell has one too.", "Energies are from the Fermi level, and states are counted down to −12 eV, or −17 for Hf 5d and Al 3p. A shell may have gaps between its marks, so its centre is a mean and needn't be a level. Weight in a distant band can pull a mark far out, and the centre too.", "Densities of states are of both spins, and are converged to about 5%, except beside narrow peaks and in dips. Those at the Fermi level are averaged over about 0.1 eV, so beside a steep edge they take in its tail.", "The rest of the states lies in shells that aren't named, such as most elements' outer s, or in no orbital, as between the atoms. Most metals' empty p shells aren't projected on, so their neighbours' counts and shares take in part of that weight.", "These states are calculated without spin–orbit coupling, which would split Hf 5d."], "structure": {"cell": {"a": 6.758, "c": 3.564}, "sites": [["Hf", "3f", 0.4126, 0, 0], ["Ni", "2d", "1/3", "2/3", 0.5], ["Cu", "1a", 0, 0, 0], ["Al", "3g", 0.7492, 0, 0.5]], "relaxed_in": "r²SCAN", "starting_structure": "a calculated one from the Open Quantum Materials Database"}, "values": {"filled_shells": {"Hf 5d": {"electrons_per_atom": 3.1, "centre_eV": -2.64, "lower_mark_eV": -5.5, "upper_mark_eV": -0.6}, "Ni 3d": {"electrons_per_atom": 8.8, "centre_eV": -2.51, "lower_mark_eV": -3.4, "upper_mark_eV": -1.4}, "Cu 3d": {"electrons_per_atom": 9.6, "centre_eV": -4.42, "lower_mark_eV": -5.2, "upper_mark_eV": -3.4}, "Al 3p": {"electrons_per_atom": 2.5, "centre_eV": -3.36, "lower_mark_eV": -7.0, "upper_mark_eV": -0.8}}, "states_at_the_fermi_level_per_eV_per_atom": 0.37, "mean_states_per_eV_per_atom_in_ranges_from_the_fermi_level": {"−1.5 to 0 eV": 0.55, "−0.3 to 0 eV": 0.37, "0 to 0.3 eV": 0.4, "0 to 1.5 eV": 0.63}, "shares_at_the_fermi_level_percent": {"Hf 5d": 49, "Ni 3d": 20, "Al 3p": 18, "Cu 3d": 2, "the rest": 12}, "states_at_the_fermi_level_per_eV_per_atom_of_its_element": {"Hf 5d": 0.55, "Ni 3d": 0.33, "Cu 3d": 0.059, "Al 3p": 0.19}}, "ground_state": {"method": "r²SCAN", "program": "our DFT code", "energy_above_hull_meV_per_atom": 34, "magnetic_order": "none"}, "notes_on_the_results": {"notes": ["Within 1.5 eV of the Fermi level the density of states, per eV and atom and averaged over about 0.1 eV, is highest (0.91) at +0.65 eV. It stays above half of that from +0.28 to +1.08 eV. Within 1.5 eV of the Fermi level it is lowest (0.37) at −0.20 eV."]}, "run_times": {"this_property": ["Our DFT code, r²SCAN single point with density of states (9 atoms, 360 k-points, 2,178-point k-mesh for the density of states): 1.8 min on 4 vCPUs (Intel Xeon)."]}}